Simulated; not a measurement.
{"fragment": "NH", "formula": "HN", "covered_by": "NH*, 10 in the cell, or 9.4 a nm²", "face": "Rh(211)", "about": "Part of a network of reactions for the thermal atomic layer deposition of Rh on itself. The slab was cut from the crystal at rev-vdW-DF2's lattice (a = 3.811 Å), and is 8.4 Å thick, with its lowest 50% of atoms held. It has (111) terraces three atoms wide, between (100) steps. In rev-vdW-DF2's tests of this slab with Cl, CO and an adatom, a finer k-mesh than the energies' moved an energy of adsorption by up to 0.02 eV (1.3%), a wider cell (where the site was the same) by 0.006 eV (0.4%), and more held layers by 0.03 eV (1.7%), where the percentages are of those energies' mean size. The clean slab has no moment in rev-vdW-DF2, but r²SCAN+rVV10 has a magnetic state that is 2 meV an atom lower, which isn't used.", "method": "Plane-wave PAW DFT in our DFT code. rev-vdW-DF2 made the structures and vibrations, from starts that learned potentials proposed, and r²SCAN+rVV10, optB88-vdW and RPBE are single points on those structures. optB88-vdW is close kin to rev-vdW-DF2, so their agreement shows little. RPBE has no dispersion, so it binds large fragments too weakly, to the slab and to each other. A star marks what is adsorbed. Energies are electronic, with no zero-point energy unless they say so. PET-MAD ran with D3 dispersion. The slab is Rh72, with its lowest 36 atoms held, in a cell of 1.07 nm² by 25 Å, with a dipole correction. Its k-mesh is 2×2 shifted for structures and 3×3 for energies, which are extrapolated from a Gaussian smearing of 0.2 eV. Each energy had a search for lower electronic states. rev-vdW-DF2's also tested for a magnet, and the other methods have spin only where it found one. In a bond or a structure the slab's atoms are marked (s) and the layer's (l), and z is from the slab's highest atom under the layer alone. Atoms count as bonded within 1.22 times the sum of their covalent radii plus 0.1 Å, and hollows of different stacking aren't told apart. Wavenumbers are with the slab held still, so by the reduced mass the stretch of a bond to one of its atoms is too low, by up to about half where that atom is much the lighter. The layer is held still too, so the stretch of a heavy atom's bond to one of its light atoms can be several times too low. The layer's copies are spectators, and whatever the equation names is added to them. Every structure has that same count, which stay whole on the slab but are arranged anew, and its energy is taken against the layer alone, as its own search arranged it, which needn't be the lowest way. What is added can squeeze the spectators into the rest of a small cell, which can cost more than on a wide face at this coverage. Only a metal atom that is added, bare or in a complex, may bond to spectators, and not if one of its ligands is their like. Any other bond to one counts as another species, and so as another step. Whether such a layer would form, or last at a process's temperature, isn't tested here.", "the_layer_alone_in_rev-vdW-DF2": {"copies_by_their_bonds": {"N to 3 Rh": 6, "N to 4 Rh": 2, "N to 2 Rh": 2}}, "known_errors": ["Against 9 binding energies of H, O and small molecules on Ru, Rh and Ir, derived from measurements, the mean absolute error was 0.33 eV (29% of the mean size) in rev-vdW-DF2, 0.49 (43%) in r²SCAN+rVV10, 0.33 (29%) in optB88-vdW and 0.29 (25%) in RPBE. In rev-vdW-DF2, all of them were too strong. RPBE's error is mostly that of NH₃ and two alkanes, which it binds too weakly or not at all. In rev-vdW-DF2, 7 differences between them of over 0.2 eV (0.61 on average) were 25% off, and 100% had the right sign. So rev-vdW-DF2 missed our pass mark (0.2 eV and 25%, with differences under 50% off and 85% right in sign). Trends between faces are barely tested. No measured case had a halogen, a precursor or a large ligand, or was on Mo or a compound.", "That check is of clean faces. Among spectators only two values were checked, water's binding among O on Ru and CO's barrier to burning among O on Rh (with 0.44 of a layer, against the measured 0.5), and the mean absolute error was 0.18 eV (20% of the mean size) in rev-vdW-DF2, 0.33 (37%) in r²SCAN+rVV10, 0.18 (21%) in optB88-vdW and 0.27 (30%) in RPBE. These are too few for a pass.", "A lower arrangement may exist. A fragment that is no step's reactant has seldom had such a start.", "Of 161 random states and tops on covered faces, a search twice as long from another seed found one lower by over 0.1 eV for 29 (18%), by 1.12 eV at most, and only a higher one for 25. It found one for 1 of the 2 that had none.", "In 14 random cases with no spin in the narrower cells, VASP's r²SCAN+rVV10 gave the saddles' heights over their two ends within 0.008 eV of this program's on average (1.0% of their mean size), and 0.04 eV at worst."], "search": "The learned potential PET-MAD relaxed 68 starts, and then 32 changes to the lowest. Some were set aside, as a spectator broke up (10 starts); it bonded to a spectator (4 starts). Another learned potential relaxed the lowest again. DFT relaxed 5 of the proposed structures.", "reaction": "NH3(g) → NH* + H2(g)", "its_energy_eV": {"covered": {"rev-vdW-DF2": 1.11, "optB88-vdW": 1.09, "signs": "agree"}, "clean": {"rev-vdW-DF2": -0.24, "r²SCAN+rVV10": -0.26, "optB88-vdW": -0.23, "RPBE": 0.25}}, "rise_from_the_clean_face_eV": {"rev-vdW-DF2": 1.35, "optB88-vdW": 1.32, "signs": "agree"}, "in_rev-vdW-DF2": {"bonded": "N to 2 Rh", "bonded_on_the_clean_face": "N to 3 Rh", "bonds_to_the_slab_Å": {"N1–Rh(s)": [1.94, 1.94]}, "own_bonds_Å": {"N1–H2": 1.04}, "bader_charge_e": -0.52, "bader_charges_e": {"N1": -0.82, "H2": 0.31}, "work_function_eV": {"the_layer_alone": 3.76, "with_it": 3.99}, "wavenumbers_cm-1": "155 428 508 622 899 3197", "to_the_nearest_spectators_Å": ["H2–H(l) 1.96", "N1–N(l) 2.91", "N1–N(l) 2.97"], "structure_Å": "N1 0.00 0.00 1.14; H2 0.56 0.86 1.28; Rh(s) -1.49 0.25 -0.06; Rh(s) 0.71 -1.42 0.02; H(l) 2.48 0.74 0.93; N(l) 2.20 -1.91 1.16; N(l) -2.59 -1.30 0.50"}, "run_times": ["a search for a fragment's layers with the learned potential PET-MAD (120 atoms): 2,578 s on 16 vCPUs (AMD EPYC).", "anneals by molecular dynamics, and relaxations with a learned potential, and not DFT (92 atoms): 80 s on one shared H100.", "relaxations with a learned potential, and not DFT, 2 runs (92 to 94 atoms): 1 s each on one shared H100.", "rev-vdW-DF2 relaxation of a slab in our DFT code, 9 runs (92 to 94 atoms): 87 to 303 s each on 16 vCPUs (AMD EPYC, Intel Xeon).", "rev-vdW-DF2 single point on a slab in our DFT code, with a search for lower electronic states, 4 runs (92 to 94 atoms): 44 to 949 s each on 16 vCPUs (AMD EPYC).", "a search for a fragment's poses with the learned potential PET-MAD (74 atoms): 87 s on 16 vCPUs (AMD EPYC).", "a search for a fragment's poses among spectators with the learned potential PET-MAD (94 atoms): 330 s on 16 vCPUs (AMD EPYC).", "r²SCAN+rVV10 single point on a slab in our DFT code, with a search for lower electronic states, 2 runs (92 to 94 atoms): 275 to 661 s each on 16 vCPUs (AMD EPYC, Intel Xeon).", "optB88-vdW single point on a slab in our DFT code, with a search for lower electronic states, 2 runs (92 to 94 atoms): 72 to 213 s each on 16 vCPUs (AMD EPYC).", "RPBE single point on a slab in our DFT code, with a search for lower electronic states, 2 runs (92 to 94 atoms): 56 to 82 s each on 16 vCPUs (AMD EPYC, Intel Xeon).", "rev-vdW-DF2 force constants of an adsorbate by finite differences in our DFT code (94 atoms): 454 s on 16 vCPUs (Intel Xeon)."]}